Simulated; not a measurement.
{"material": "amorphous SiO₂/largely crystalline HfO₂ with an oxide layer of 50% Cs and 50% Nb", "family": "dipole layers between amorphous silica and largely crystalline hafnia", "design": {"dopant": "Cs", "codopant": "Nb", "share": 50}, "added_cations_1e14_per_cm2": {"Cs": 3.63, "Nb": 3.63}, "method": "Learned potentials made this structure. NEP89 quenched the two films, and PET-MAD relaxed them, and then, with every mass set to 25 u, melted the middle of the stack at 5000 K, held it at 3200 K for 4.5 ps, cooled it to 1400 K in 9 ps and then to 100 K, and relaxed it. r²SCAN at 500 eV (PAW, Γ point, dipole correction) then relaxed it for up to 12 steps, towards 0.12 eV/Å. Atoms tagged 0 stayed where the potentials put them, and those tagged 2 moved as one body. The undoped stacks' and crystalline oxides' values were calculated beforehand in the DFT code, with the same PAW files. A threshold shift is the vacuum step of a blank, which is the same stack with a layer of HfO₂, less this stack's.", "check_against_measurements": "This method missed its check: for six elements, differences between mean shifts were 0.32 V off, where 0.25 was allowed and predicting no change gives 0.44. That supports a large change's direction, and not its size. The other quantities are unchecked. No measured shift was compared for Cs. No measured shift was compared for Nb.", "limits": "There is no silicon channel, gate metal or fixed charge, and the layer was put at the interface by hand. The potentials have no explicit long-range electrostatics. PET-MAD's energies favour large dipoles more than r²SCAN's do, so it probably exaggerates differences between layers. The slab's free faces can set its gap. The melt's height is fixed by an assumed volume for each oxide, which the added thickness mostly repeats.", "note": "This is one small glass. Its step scatters from glass to glass by 0.6 to 1.2 V, depending on the layer, so only the mean of many is a prediction. A state's shares are as the DFT code divides it among the atoms, and another division would give other shares.", "zero_of_the_shifts": "The blank only adds HfO₂ to HfO₂, which should shift nothing, yet its vacuum step lies 0.26 ± 0.05 V from that of the stack with no layer, for an unknown cause. So the zero of these shifts is unsure by about that much, and those from the blank were mostly more negative than the measured ones.", "threshold_shift_of_all_cells_V": {"mean": -1.12, "standard_error": 0.103, "cells": 126, "mean_from_the_stack_with_no_layer": -0.86}, "r2SCAN": {"vacuum_step_hafnia_less_silica_eV": 0.571, "slab_gap_eV": 3.39, "highest_filled_state_shares": {"Si": 0.0, "O": 0.95, "Hf": 0.05, "Nb": 0.0, "Cs": 0.0}, "lowest_empty_state_shares": {"Si": 0.01, "O": 0.35, "Hf": 0.01, "Nb": 0.62, "Cs": 0.01}, "threshold_shift_V": -2.115, "largest_force_left_eV_per_angstrom": 0.531, "dopants": {"Cs": {"effective_coordination_number": 6.78, "oxygen_bond_angstrom": 3.183, "share_of_its_oxygens_on_Si": 0.4, "share_of_its_oxygens_on_Hf": 0.4}, "Nb": {"effective_coordination_number": 3.92, "oxygen_bond_angstrom": 1.869, "share_of_its_oxygens_on_Si": 0.08, "share_of_its_oxygens_on_Hf": 0.54}}, "Si_O_Si_bridges": 48, "oxygens_on_one_Si": 1, "O_O_bonds": 0}, "structure_from_the_learned_potentials": {"cell_angstrom": [10.5, 10.5, 30.0], "elements": "Si O Si Si Si O O O O Si O O Si O O O O O Si O O Si O O Si Si O Si O Si O O O O Si O O Si O Si O O O Si Si O Si Si Si O Si O O O Si O O O O O O O O Si O O O O O Si O O Hf O Hf O O O O O O Hf O O O Hf Hf O Hf O O Hf Hf Hf O O Hf O Hf O O Hf Hf Hf O Hf O O O Hf O O Hf Hf Hf O O O O O O Hf O O Hf O O O O O O O O O O Hf O O Hf Hf O O O O Nb O O O O O Cs O O Cs Nb O Cs O Cs O O Nb O Nb", "tags": "00001001110001000001110011011001110110111000011011000011100110111100100022121212221221212222211121112112212222112212212112211122222111111211111111111111111111111111", "positions_angstrom": [[8.664, 9.329, 6.183], [10.185, 8.838, 6.122], [7.684, 6.596, 6.036], [7.259, 2.282, 8.462], [7.856, 8.849, 11.576], [2.057, 10.131, 6.104], [5.978, 1.662, 7.669], [2.676, 5.531, 11.233], [4.463, 7.356, 11.886], [2.791, 2.377, 9.013], [9.453, 3.037, 5.19], [3.985, 9.291, 7.58], [4.941, 5.082, 6.21], [10.152, 10.424, 9.387], [10.035, 4.465, 7.439], [1.264, 8.725, 8.168], [8.048, 9.364, 7.703], [1.68, 3.224, 8.236], [7.469, 8.053, 8.503], [3.64, 9.732, 12.555], [3.586, 7.29, 9.429], [2.044, 9.899, 12.193], [6.226, 5.941, 5.693], [8.746, 0.332, 5.573], [5.255, 4.345, 9.109], [3.946, 6.366, 10.718], [8.416, 2.32, 7.347], [9.164, 0.756, 10.362], [4.166, 3.175, 9.264], [5.539, 1.998, 6.123], [4.389, 0.881, 5.852], [0.304, 6.145, 12.253], [0.075, 7.995, 10.401], [7.86, 1.428, 9.691], [3.386, 0.126, 6.894], [2.203, 2.046, 10.466], [0.497, 4.911, 9.906], [2.026, 5.938, 6.057], [8.574, 10.294, 11.512], [4.827, 8.94, 11.749], [6.755, 3.7, 9.1], [6.88, 1.986, 5.2], [7.811, 8.13, 5.435], [4.512, 8.522, 8.881], [0.859, 4.606, 8.353], [10.046, 1.919, 11.072], [1.08, 2.107, 11.609], [1.22, 8.806, 6.547], [1.15, 5.051, 11.392], [5.156, 5.322, 10.402], [9.922, 4.499, 5.81], [8.8, 5.603, 5.414], [1.813, 5.718, 7.658], [5.887, 7.891, 8.362], [10.474, 7.721, 12.0], [1.051, 3.633, 12.181], [6.382, 9.037, 12.241], [4.932, 5.23, 7.813], [3.539, 5.602, 5.591], [1.944, 9.755, 10.554], [1.466, 0.873, 12.59], [0.9, 5.006, 5.293], [4.806, 9.442, 10.198], [0.75, 9.232, 9.586], [7.776, 8.17, 10.092], [8.905, 7.923, 12.445], [4.967, 3.49, 5.899], [1.839, 7.519, 5.804], [1.05, 8.703, 12.748], [8.409, 1.913, 5.776], [7.998, 6.759, 7.651], [3.024, 1.074, 8.137], [6.21, 5.298, 23.285], [7.321, 3.548, 22.994], [4.536, 0.037, 20.669], [10.043, 0.046, 22.797], [0.616, 3.541, 19.083], [7.652, 1.799, 24.808], [9.794, 3.816, 16.269], [4.843, 1.796, 24.76], [10.042, 3.541, 22.792], [3.545, 0.045, 24.383], [7.209, 5.214, 17.288], [2.073, 0.045, 22.991], [7.323, 0.05, 22.995], [1.958, 8.76, 19.465], [0.958, 1.795, 23.274], [5.948, 5.305, 21.129], [0.96, 8.795, 23.276], [2.401, 8.796, 24.806], [2.4, 1.798, 24.799], [8.797, 3.545, 24.381], [0.96, 5.294, 23.274], [9.793, 3.553, 20.62], [8.409, 3.545, 18.985], [3.111, 3.528, 19.137], [6.21, 8.8, 23.283], [5.91, 0.08, 19.194], [9.756, 7.046, 20.68], [8.662, 5.254, 20.876], [4.794, 0.048, 22.8], [4.54, 7.048, 20.684], [1.962, 5.332, 19.466], [8.797, 0.048, 24.383], [7.654, 5.296, 24.81], [1.99, 1.791, 19.516], [10.095, 1.796, 24.753], [4.844, 5.297, 24.759], [2.072, 7.045, 22.992], [6.207, 1.799, 23.284], [0.613, 0.051, 19.092], [7.328, 1.814, 17.302], [3.546, 7.044, 24.384], [3.543, 3.545, 24.383], [9.787, 0.041, 20.622], [10.04, 7.044, 22.793], [4.844, 8.795, 24.756], [3.141, 7.046, 19.137], [2.4, 5.295, 24.805], [8.4, 0.059, 18.999], [5.946, 1.796, 21.157], [8.8, 7.046, 24.384], [7.654, 8.802, 24.81], [0.692, 1.797, 21.106], [4.535, 3.553, 20.672], [3.428, 5.297, 20.924], [4.792, 7.046, 22.8], [10.095, 5.294, 24.749], [4.792, 3.546, 22.801], [2.072, 3.547, 22.988], [10.096, 8.791, 24.752], [8.377, 7.044, 19.145], [0.684, 8.842, 21.12], [5.946, 8.79, 21.124], [3.427, 8.794, 20.925], [7.178, 8.77, 19.423], [0.686, 5.242, 21.119], [7.322, 7.049, 23.0], [7.163, 1.799, 19.493], [7.177, 5.326, 19.433], [1.778, 5.263, 17.348], [8.661, 8.835, 20.871], [5.877, 7.045, 19.17], [0.632, 7.04, 19.247], [1.151, 10.448, 16.728], [7.23, 8.867, 17.293], [2.032, 3.531, 15.229], [1.664, 1.786, 17.358], [5.913, 3.524, 19.202], [1.744, 8.818, 17.358], [4.503, 1.715, 15.66], [8.672, 1.802, 20.865], [2.022, 0.003, 15.215], [7.978, 4.122, 12.373], [7.924, 3.624, 16.691], [7.102, 0.106, 15.135], [4.493, 6.902, 16.528], [9.781, 10.308, 16.267], [9.8, 7.059, 16.524], [3.11, 0.06, 19.136], [7.191, 3.539, 15.079], [1.165, 3.632, 16.739], [3.442, 1.794, 20.958], [7.903, 10.475, 16.681]]}, "structure_after_r2SCAN": {"cell_angstrom": [10.5, 10.5, 30.0], "elements": "Si O Si Si Si O O O O Si O O Si O O O O O Si O O Si O O Si Si O Si O Si O O O O Si O O Si O Si O O O Si Si O Si Si Si O Si O O O Si O O O O O O O O Si O O O O O Si O O Hf O Hf O O O O O O Hf O O O Hf Hf O Hf O O Hf Hf Hf O O Hf O Hf O O Hf Hf Hf O Hf O O O Hf O O Hf Hf Hf O O O O O O Hf O O Hf O O O O O O O O O O Hf O O Hf Hf O O O O Nb O O O O O Cs O O Cs Nb O Cs O Cs O O Nb O Nb", "tags": "00001001110001000001110011011001110110111000011011000011100110111100100022121212221221212222211121112112212222112212212112211122222111111211111111111111111111111111", "positions_angstrom": [[8.664, 9.329, 6.183], [10.185, 8.838, 6.122], [7.684, 6.596, 6.036], [7.259, 2.282, 8.462], [7.85, 8.857, 11.578], [2.057, 10.131, 6.104], [5.978, 1.662, 7.669], [2.673, 5.506, 11.204], [4.415, 7.394, 11.854], [2.783, 2.37, 9.028], [9.453, 3.037, 5.19], [3.985, 9.291, 7.58], [4.941, 5.082, 6.21], [10.196, 10.416, 9.366], [10.035, 4.465, 7.439], [1.264, 8.725, 8.168], [8.048, 9.364, 7.703], [1.68, 3.224, 8.236], [7.469, 8.053, 8.503], [3.707, 9.831, 12.494], [3.577, 7.288, 9.4], [2.008, 9.911, 12.552], [6.226, 5.941, 5.693], [8.746, 0.332, 5.573], [5.245, 4.349, 9.114], [3.92, 6.382, 10.705], [8.416, 2.32, 7.347], [9.187, 0.743, 10.327], [4.167, 3.172, 9.242], [5.539, 1.998, 6.123], [4.389, 0.881, 5.852], [0.282, 6.117, 12.222], [0.046, 7.951, 10.348], [7.852, 1.389, 9.655], [3.386, 0.126, 6.894], [2.219, 2.054, 10.48], [0.482, 4.922, 9.886], [2.026, 5.938, 6.057], [8.615, 10.271, 11.474], [4.805, 8.982, 11.701], [6.752, 3.706, 9.081], [6.88, 1.986, 5.2], [7.811, 8.13, 5.435], [4.512, 8.522, 8.881], [0.859, 4.606, 8.353], [10.028, 1.981, 10.943], [1.035, 2.112, 11.573], [1.22, 8.806, 6.547], [1.141, 5.042, 11.374], [5.146, 5.34, 10.393], [9.922, 4.499, 5.81], [8.8, 5.603, 5.414], [1.813, 5.718, 7.658], [5.887, 7.891, 8.362], [10.422, 7.689, 11.948], [1.017, 3.637, 12.154], [6.359, 9.048, 12.186], [4.932, 5.23, 7.813], [3.539, 5.602, 5.591], [1.898, 9.71, 10.743], [1.3, 0.91, 12.58], [0.9, 5.006, 5.293], [4.816, 9.47, 10.146], [0.81, 9.227, 9.657], [7.754, 8.177, 10.08], [8.844, 7.837, 12.386], [4.967, 3.49, 5.899], [1.839, 7.519, 5.804], [0.94, 8.614, 12.764], [8.409, 1.913, 5.776], [7.998, 6.759, 7.651], [3.024, 1.074, 8.137], [6.79, 4.714, 22.508], [7.902, 2.964, 22.217], [5.119, -0.541, 19.906], [10.623, -0.538, 22.02], [1.216, 2.938, 18.282], [8.232, 1.215, 24.031], [10.399, 3.185, 15.515], [5.423, 1.211, 23.983], [10.622, 2.957, 22.016], [4.126, -0.539, 23.606], [7.857, 4.646, 16.523], [2.653, -0.54, 22.214], [7.903, -0.534, 22.218], [2.57, 8.164, 18.709], [1.538, 1.211, 22.497], [6.525, 4.718, 20.347], [1.54, 8.211, 22.499], [2.981, 8.212, 24.029], [2.981, 1.214, 24.023], [9.378, 2.961, 23.604], [1.54, 4.71, 22.498], [10.385, 2.96, 19.844], [9.008, 2.94, 18.199], [3.708, 2.945, 18.336], [6.791, 8.215, 22.506], [6.487, -0.5, 18.42], [10.347, 6.462, 19.908], [9.248, 4.663, 20.092], [5.374, -0.536, 22.024], [5.128, 6.454, 19.919], [2.546, 4.756, 18.69], [9.377, -0.536, 23.606], [8.234, 4.712, 24.034], [2.598, 1.222, 18.748], [10.675, 1.212, 23.976], [5.424, 4.713, 23.982], [2.652, 6.461, 22.216], [6.787, 1.214, 22.507], [1.173, -0.548, 18.235], [7.874, 1.215, 16.553], [4.126, 6.46, 23.608], [4.124, 2.961, 23.607], [10.369, -0.549, 19.852], [10.62, 6.46, 22.016], [5.424, 8.211, 23.979], [3.737, 6.465, 18.355], [2.981, 4.711, 24.028], [8.975, -0.54, 18.246], [6.52, 1.216, 20.375], [9.38, 6.462, 23.607], [8.234, 8.218, 24.033], [1.273, 1.191, 20.305], [5.128, 2.977, 19.899], [4.003, 4.71, 20.142], [5.373, 6.462, 22.023], [10.676, 4.709, 23.973], [5.373, 2.962, 22.024], [2.653, 2.963, 22.211], [10.676, 8.207, 23.975], [8.974, 6.472, 18.377], [1.271, 8.285, 20.324], [6.519, 8.206, 20.344], [4.007, 8.204, 20.159], [7.758, 8.171, 18.682], [1.263, 4.655, 20.324], [7.902, 6.465, 22.223], [7.743, 1.214, 18.742], [7.771, 4.747, 18.667], [2.344, 4.696, 16.575], [9.245, 8.249, 20.121], [6.47, 6.446, 18.405], [1.226, 6.476, 18.466], [1.655, 9.864, 16.079], [7.701, 8.277, 16.543], [2.678, 2.95, 14.503], [2.304, 1.165, 16.565], [6.512, 2.947, 18.425], [2.424, 8.287, 16.545], [5.126, 1.157, 14.824], [9.255, 1.215, 20.101], [2.208, -0.551, 14.316], [7.933, 4.264, 11.99], [8.529, 3.024, 15.967], [7.792, -0.49, 14.372], [5.102, 6.414, 15.777], [10.33, 9.596, 15.7], [10.395, 6.455, 15.767], [3.684, -0.526, 18.387], [7.719, 2.948, 14.384], [1.774, 3.047, 15.993], [4.021, 1.225, 20.185], [8.435, 9.869, 15.987]]}, "run_times": ["melt and quench of 2 cells with the learned potential PET-MAD, 64 runs (164 atoms): 2,175 to 7,073 s each on 4 vCPUs (AMD EPYC, Intel Xeon).", "r²SCAN relaxation, 127 runs (164 atoms): 113 to 1,420 s each on 16 vCPUs (AMD EPYC, Intel Xeon).", "HSE06 single point, 4 runs (164 atoms): 481 to 994 s each on 16 vCPUs (AMD EPYC, Intel Xeon)."]}